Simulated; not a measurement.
{"formula": "Li3SmTb2S6", "space_group": "C2/m", "property": "relaxed structure and formation energy", "method": {"name": "r²SCAN", "program": "our DFT code", "known_error": "On compounds of trivalent lanthanides with 4f in the core in our tests, it missed measured volumes by 1.5% and five formation enthalpies by 0.1 eV per atom on average. Its competing phases and elements may have used any of our builds. Put on one zero, their energies agreed within 0.13 meV per atom in nine of ten, but about one magnetic run in fifty ended in another state."}, "notes": ["A learned potential took the relaxation's first steps, and DFT finished it. No distortion of lower symmetry was looked for, except any that an order of spins or orbitals brings, so the crystal may be unstable against one.", "The hull is built from a list of measured and predicted phases of these elements, in the same method. Most of those were relaxed by a learned potential and then loosely by DFT, which in a few left the potential's cell as it was.", "A label such as Li1 counts that element's sites, in the structure's order.", "The formation energy is relative to bcc Li, rhombohedral Sm, hcp Tb (taken without spin, though weak 5d moments would lower that metal by about 20 meV per atom in r²SCAN with 4f frozen) and orthorhombic S₈.", "Our list of phases has no other structure of this formula, so none was compared.", "Sm and Tb are calculated as trivalent, with their 4f electrons held in the core, so those moments and levels are left out. Their PAW files are pslibrary's, regenerated with an added f projector that was set by agreement with VASP.", "Holding 4f in the core leaves false steps in formation energy from one lanthanide to the next. The energy above the hull mostly cancels these steps. A frozen 4f shell overstates the lanthanides' contraction. In our r²SCAN tests against measured cells, insulators' volumes were typically 2% too large with Pr or Nd and 1 to 2% too small with Dy to Tm, against 0.5% too large with Y, La or Lu. Sm's empty 4f level may really lie below the conduction band, and narrow the gap.", "The gap in r²SCAN is usually too narrow, unless a real 4f level lies inside it."], "values": {"formation_energy_eV_per_atom": -2.104, "energy_above_hull_meV_per_atom": 1, "band_gap_eV": 2.25, "gap_is_direct": false, "least_direct_gap_eV": 2.71, "density_g_per_cm3": 4.51, "volume_Å3_per_atom": 20.89, "magnetic_order_without_4f_moments": "none", "dimensions_of_bonding": 3, "is_polar": false, "nearest_neighbours_Å": {"Li–S": 2.71, "Tb–S": 2.75, "Sm–S": 2.79}, "neighbours": {"Li1": "6 S (2 at 2.72 and 4 at 2.77 Å) [LiS₆ octahedron]", "Li2": "6 S (2 at 2.71, 2 at 2.76 and 2 at 2.78 Å) [LiS₆ octahedron]", "Sm": "6 S at 2.79 Å [SmS₆ octahedron]", "Tb": "6 S at 2.75 Å [TbS₆ octahedron]", "S1": "3 Li (1 at 2.72 and 2 at 2.78 Å), 2 Tb at 2.75 Å and 1 Sm at 2.79 Å", "S2": "3 Li (1 at 2.71, 1 at 2.76 and 1 at 2.77 Å), 2 Tb at 2.75 Å and 1 Sm at 2.79 Å"}, "shortest_distances_of_other_pairs_Å": {"Li–Tb": 3.83, "Li–Sm": 3.84, "Li–Li": 3.92, "Tb–Tb": 3.95, "Sm–Tb": 3.95}, "lowest_mixture_of_other_formulas": [{"formula": "LiTbS2", "space_group": "R-3m", "share_of_atoms": 0.667, "formation_energy_eV_per_atom": -2.118, "structure_is_from": "the Materials Project"}, {"formula": "LiSmS2", "space_group": "R-3m", "share_of_atoms": 0.333, "formation_energy_eV_per_atom": -2.078, "structure_is_from": "the Materials Project"}], "energy_above_that_mixture_meV_per_atom": 1}, "structure": {"cell": {"a": 6.84, "b": 11.85, "c": 6.593, "beta": 110.21}, "sites": [["Li", "2a", 0, 0, 0], ["Li", "4g", 0, 0.3308, 0], ["Sm", "2d", 0, 0.5, 0.5], ["Tb", "4h", 0, 0.1665, 0.5], ["S", "4i", 0.246, 0, 0.7519], ["S", "8j", 0.2475, 0.1689, 0.2488]], "relaxed_in": "r²SCAN", "before_relaxation": {"source": "a calculated one from the Alexandria database", "space_group": "C2/m", "cell": {"a": 6.853, "b": 11.875, "c": 6.595, "beta": 110.21}, "sites": [["Li", "2a", 0, 0, 0], ["Li", "4g", 0, 0.3315, 0], ["Sm", "2d", 0, 0.5, 0.5], ["Tb", "4h", 0, 0.1665, 0.5], ["S", "4i", 0.2463, 0, 0.753], ["S", "8j", 0.2474, 0.1689, 0.2479]]}}, "notes_on_the_results": {"notes": ["Through its 6 S, each Li shares edges with 6 Li, 2 Sm and 4 Tb, and corners with 2 Sm and 4 Tb. Through its 6 S, Sm shares edges with 6 Li and 6 Tb, and corners with 6 Li. Through its 6 S, Tb shares edges with 6 Li, 3 Sm and 3 Tb, and corners with 6 Li.", "No moments survive from a start with parallel spins.", "The band gap is indirect, from Γ to the zone-boundary point k = (0, 1, 0). The least direct gap lies at the zone-boundary point k = (0.5, 0.5, −0.5). Here k is in the reciprocal axes of the conventional cell."]}, "run_times": {"relaxation_and_ground_state": ["The learned potential PET-OMat, first guess at the structure, which DFT may not use (12 atoms): 8 s on 4 vCPUs (AMD EPYC).", "Our DFT code, r²SCAN single point, 2 runs (12 atoms): 33 s (180 k-points) and 49 s (36 k-points, spin-polarised) on 4 vCPUs (Intel Xeon).", "Our DFT code, r²SCAN relaxation (12 atoms, 36 k-points, 6 steps): 29 s on 4 vCPUs (Intel Xeon).", "Our DFT code, r²SCAN single point with band energies (12 atoms, 36 k-points, bands at 97 k-points): 9 s on 16 vCPUs (Intel Xeon).", "Our DFT code, r²SCAN single point with band energies, 2 runs (12 atoms, 36 k-points): 21 s (bands at 27 k-points) and 24 s (bands at 47 k-points) on 4 vCPUs (Intel Xeon).", "Together these used 13 vCPU-minutes."]}}